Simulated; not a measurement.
{"formula": "La6AsO12", "space_group": "R-3", "property": "relaxed structure and formation energy", "method": {"name": "r²SCAN", "program": "dft", "known_error": "On oxides and halides in our tests, it missed measured formation enthalpies by 0.07 eV per atom and volumes by 1% on average. Its competing phases and elements may have used any of our builds. Put on one zero, their energies agreed within 0.13 meV per atom in nine of ten, but about one magnetic run in fifty ended in another state."}, "notes": ["A learned potential took the relaxation's first steps, and DFT finished it. No distortion of lower symmetry was looked for, except any that an order of spins or orbitals brings, so the crystal may be unstable against one.", "The hull is built from a list of measured and predicted phases of these elements, in the same method. Most of those were relaxed by a learned potential and then loosely by DFT, which in a few left the potential's cell as it was.", "The states at the Fermi level are averaged over about 0.1 eV.", "A label such as O1 counts that element's sites, in the structure's order.", "The formation energy is relative to double hcp La, black As (not its usual form) and O₂ molecules.", "Our list of phases has no other structure of this formula, so none was compared.", "r²SCAN can give a metal moments that are too large, or that the real one lacks, and can choose the wrong order."], "caution": "Some of these results are doubtful; see the notes after them.", "structure": {"cell": {"a": 10.286, "c": 9.823}, "sites": [["La", "18f", 0.049, 0.2548, 0.6519], ["As", "3a", 0, 0, 0], ["O", "18f", 0.038, 0.2293, 0.4062], ["O", "18f", 0.0405, 0.1692, 0.8962]], "relaxed_in": "r²SCAN", "before_relaxation": {"source": "a calculated one from the Alexandria database", "space_group": "R-3", "cell": {"a": 10.33, "c": 9.864}, "sites": [["La", "18f", 0.0483, 0.2544, 0.6516], ["As", "3a", 0, 0, 0], ["O", "18f", 0.0373, 0.2291, 0.4059], ["O", "18f", 0.0403, 0.1715, 0.8954]]}}, "values": {"formation_energy_eV_per_atom": -3.157, "energy_above_hull_meV_per_atom": 119, "cohesive_energy_eV_per_atom": 6.34, "band_gap_eV": 0.0, "states_at_fermi_level_per_eV_per_atom": 0.48, "unenhanced_sommerfeld_coefficient_mJ_per_K2_per_mol_of_atoms": 1.13, "density_g_per_cm3": 6.09, "volume_Å3_per_atom": 15.79, "magnetic_order": "ferromagnetic", "kind_of_order_is_decided_in_this_method": true, "net_moment_μB_per_formula_unit": 1.0, "dimensions_of_bonding": 3, "is_polar": false, "nearest_neighbours_Å": {"As–O": 1.88, "La–O": 2.32}, "neighbours": {"La": "7 O at 2.32 to 2.76 Å", "As": "6 O at 1.88 Å [AsO₆ octahedron, angles 87 to 93°]", "O1": "4 La at 2.32 to 2.43 Å", "O2": "1 As at 1.88 Å and 3 La (1 at 2.54, 1 at 2.68 and 1 at 2.76 Å)"}, "shortest_distances_of_other_pairs_Å": {"La–La": 3.77}, "lowest_mixture_of_other_formulas": [{"formula": "La3O3(AsO4)", "space_group": "C2/m", "share_of_atoms": 0.579, "formation_energy_eV_per_atom": -3.129, "structure_is_by_analogy": true}, {"formula": "La2O3", "space_group": "P-3m1", "share_of_atoms": 0.263, "formation_energy_eV_per_atom": -3.683, "structure_is_from": "the Materials Project"}, {"formula": "La2O2(O2)", "space_group": "C2/m", "share_of_atoms": 0.158, "formation_energy_eV_per_atom": -3.141, "structure_is_by_analogy": true}], "energy_above_that_mixture_meV_per_atom": 119}, "notes_on_the_results": {"notes": ["Through its 7 O, La shares edges with 8 La and 1 As, and corners with 2 La and 1 As. Through its 6 O, As shares edges with 6 La, and corners with 6 La.", "Its Fermi level lies about 0.1 eV below a gap of about 3.9 eV, with 1 hole between them for every 19 atoms. The crystal's carriers and moments are those of holes in its anions' p bands. A functional without exact exchange spreads such holes too far, and so can a hybrid on the same symmetric structure. A real crystal would probably trap them, on single anions or in bonds between two, and not be a magnetic metal."]}, "run_times": {"relaxation_and_ground_state": ["The learned potential PET-MAD, first guess at the structure, which DFT may not use (19 atoms): 12 s on 4 vCPUs (AMD EPYC).", "r²SCAN single point, 2 runs (19 atoms): 13 s (100 k-points, light settings) and 24 s (54 k-points, spin-polarised) on 4 vCPUs (AMD EPYC).", "r²SCAN single point, 9 runs: from 8 s to 33 s (both of those: 19 atoms, 100 k-points, spin-polarised, light settings) on 16 vCPUs (AMD EPYC), summing to 2.4 min.", "r²SCAN relaxation, 2 runs (19 atoms, 162 k-points): 13 s (4 steps) and 29 s (spin-polarised, 7 steps) on 16 vCPUs (AMD EPYC).", "r²SCAN single point with band energies, 3 runs (19 atoms, 320 k-points, spin-polarised): from 27 s (bands at 31 k-points) to 38 s (bands at 138 k-points) on 16 vCPUs (AMD EPYC), summing to 96 s.", "Together these used 79 vCPU-minutes."]}}